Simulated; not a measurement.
{"formula": "Mg2Pt3O8", "space_group": "C2/m", "property": "point defect", "of": {"defect": "Pt vacancy", "site": ["Pt", "2a", 0, 0, 0]}, "method": {"name": "HSE06 supercell at one k-point, with the atoms held where r²SCAN left them after a search in PBEsol, and corrected for its size", "program": "VASP 6.6.1, with our DFT code for the band gap and the permittivities, and pydefect 0.10.1 for the correction"}, "notes": ["At a charge of −2 or above, the vacancy's holes can bond the anions around it in many ways. So further starting structures brought those anions together, or moved one towards the empty site. The most promising new structures, if any, were also relaxed in r²SCAN, and count where it finds them clearly lower. A still lower one isn't ruled out. This method has missed carriers that trap themselves on low-spin Co in its oxides, so it may miss one on Pt here, and a level near a band edge may in truth be deeper.", "Each charge's spin was chosen at a k-point that splits degenerate levels, and in PBEsol unless another came close there, so a higher one may be the true one.", "The remaining notes are on the crystal's structure and ground state.", "In our tests on compounds of Rh, Ir, Pd, Pt or Au with oxygen or a halogen, the gap in r²SCAN was typically 30 to 50% narrower than HSE06's, which may itself be too wide."], "caution": "Some of these results are doubtful; see the notes after them.", "structure": {"cell": {"a": 9.634, "b": 6.03, "c": 5.297, "beta": 100.75}, "sites": [["Mg", "4i", 0.2976, 0, 0.9202], ["Pt", "2a", 0, 0, 0], ["Pt", "4h", 0, 0.2516, 0.5], ["O", "4i", 0.1046, 0, 0.3645], ["O", "4i", 0.3961, 0, 0.6274], ["O", "8j", 0.1224, 0.2276, 0.8574]], "relaxed_in": "r²SCAN", "starting_structure": "a calculated one from the Alexandria database"}, "values": {"host_band_gap_eV": 3.04, "stable_charges": [0, -1, -2, -3, -4], "further_charges_may_be_stable": true, "transition_levels": [{"charges": "0/-1", "above_valence_band_eV": 0.69, "below_conduction_band_eV": 2.35}, {"charges": "-1/-2", "above_valence_band_eV": 0.85, "below_conduction_band_eV": 2.19}, {"charges": "-2/-3", "above_valence_band_eV": 2.32, "below_conduction_band_eV": 0.72}, {"charges": "-3/-4", "above_valence_band_eV": 2.74, "below_conduction_band_eV": 0.3}]}, "ground_state": {"method": "r²SCAN", "program": "our DFT code", "energy_above_hull_meV_per_atom": 35, "magnetic_order": "none"}, "notes_on_the_results": {"notes": ["Charges from +2 to −4 were calculated, in a supercell of 78 atoms whose images lie 9.6 Å apart. There, at one mean-value k-point, away from Γ, VASP relaxed 49 defect structures with PBEsol, and then, with r²SCAN, the best at each charge that the defect held. A relaxation stops, often at its first step in the second functional, once it is predicted to gain under 4 meV more in the first or 8 meV in the second, and that gain is counted. One that runs out of steps may have up to 50 meV left. The size correction (after Kumagai and Oba) uses a static permittivity of 7.3 to 10.3 by axis. Of two sites it is on the one that is lowest at a charge of −4, by 1.85 eV in PBEsol. Its other charges were started only there, and on another site its levels may differ.", "VASP then ran HSE06 on seven of the defect's structures and on the perfect cell, with the atoms held. Those are the states that were stable in r²SCAN or might become so, and the hybrid hasn't tested any other charge. The valence-band top is the perfect cell's highest level, moved by r²SCAN's step from its k-point to the true top, and the gap of 3.0 eV is HSE06's by our DFT code. These values leave out spin–orbit coupling, which widens the ground state's gap by 0.04 eV.", "As the Fermi level rises through the gap, the defect's charge goes from 0 to −1, then −2, then −3, then −4. (0/−1) lies 0.69 eV above the valence-band top and 2.35 eV below the conduction-band bottom. (−1/−2) lies 0.85 eV above the valence-band top and 2.19 eV below the conduction-band bottom. (−2/−3) lies 2.32 eV above the valence-band top and 0.72 eV below the conduction-band bottom. (−3/−4) lies 2.74 eV above the valence-band top and 0.30 eV below the conduction-band bottom. No positive state was found to be stable in the gap.", "Counting from the valence-band top, the study from r²SCAN's energies, in the same gap, has (0/−2) at 0.76 eV; (−2/−3) at 2.34 eV. Not all of that study's levels are settled.", "At a charge of −4, its 6 nearest O (at first 2.00 to 2.04 Å away) move by up to 0.4 Å outwards. At a charge of −3, with one unpaired electron and 41% of the atoms' spin on one O, its 6 nearest O (at first 2.00 to 2.04 Å away) move by up to 0.4 Å outwards and 0.1 Å inwards. At a charge of −2, with two unpaired electrons and 53% of the atoms' spin on two O, its 6 nearest O (at first 2.00 to 2.04 Å away) move by up to 0.4 Å outwards. At a charge of −1, with one unpaired electron and 69% of the atoms' spin on three O and two Pt, its 6 nearest O (at first 2.00 to 2.04 Å away) move by up to 0.4 Å outwards. At a charge of 0, with two unpaired electrons, its 6 nearest O (at first 2.00 to 2.04 Å away) move by up to 0.3 Å outwards.", "In HSE06 some of the charge is in a band at a charge of +1, so that state is left out.", "At a charge of 0, HSE06 leaves a force of 1.2 eV/Å, net of any in the perfect cell, on an atom, so that state might gain up to some tenths of an eV by relaxing.", "These further numbers aren't settled. A state at a charge of +1 isn't counted, since some of the charge is in a band. If it is counted, then by HSE06's own states, at +1, 0, −1, −2, −3 and −4, (+1/0) lies 0.08 eV above the valence-band top. The energy of so spread a hole depends on the cell. At its one k-point, the perfect crystal's highest filled level lies 0.15 eV below the valence-band top, and the hole gains up to 0.14 eV by exchange with itself.", "The study in r²SCAN has these doubts, which the hybrid hasn't tested. With the Fermi level at the conduction-band bottom, Mg on Pt's site and a distant vacancy of Mg together cost 2.5 eV less, so there this vacancy may turn into such a pair.", "The charge −1 is stable by only 0.08 eV, which is within this method's error, so it may not be stable at all. In the study in r²SCAN, the last electron at a charge of −3 and −4 is bound hardly more deeply, if at all, than one that traps itself in the perfect crystal, which gains 0.55 eV with its self-interaction avoided. So it may belong or pass to the host, and those charges may not be stable. In such a compound of Pt, HSE06's gap may be too wide as well as too narrow, and the levels' depths err with it.", "The remaining notes are on the crystal's structure and ground state.", "Another structure of this formula, one built by analogy with a form of Ca₂Pt₃O₈, in space group R-3m, lies 8 meV per atom below the crystal."], "on_the_method": {"known_error": "This sort of defect wasn't checked systematically, but donors' levels deeper than 0.1 eV were 0.3 eV from measured ones on average, and anion vacancies' 0.5 eV."}}, "run_times": {"this_property": ["Our DFT code, r²SCAN single point (13 atoms, 72 k-points): 11 s on 4 vCPUs (Intel Xeon).", "Our DFT code, HSE06 single point with band energies (13 atoms, 75 k-points, bands at 6 k-points): 98 s on 16 vCPUs (Intel Xeon).", "Our DFT code, r²SCAN single point with band energies (13 atoms, 135 k-points, bands at 4 k-points): 14 s on 4 vCPUs (Intel Xeon).", "Our DFT code, r²SCAN DFPT Γ-point phonons, permittivity and Born charges with their ground state (13 atoms, 5×5×5 k-mesh, further k-points of its own for the field's response): 51 s on 16 vCPUs (AMD EPYC).", "pydefect, finite-size charge corrections, 54 runs: 2 to 6 s each on 4 vCPUs, summing to 2.3 min.", "Its runs, timed or not, include those on the perfect crystal, and the semilocal search for the defect's structures."]}}